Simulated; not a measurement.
{"material": "amorphous La₁O₀.₉₁N₀.₃₉ on SiGe", "family": "amorphous insulators on silicon, germanium and other cubic channels", "design": {"channel": "SiGe", "host": "La", "guest": null, "share": 0.4, "nitrogen": 0.3}, "what": "one periodic stack of amorphous La₁O₀.₉₁N₀.₃₉ and SiGe(001), with two interfaces", "formula": "La47Ge44N23O52Si44", "method": "A stack is periodic, with two abrupt interfaces on SiGe(001), and has no native oxide, interlayer, hydrogen or fixed charge. The insulator has just enough extra anions to take the electrons of the faces' cut bonds. The channel is an unstrained, ordered cell of eight atoms, and not a random alloy. The insulator was melted and quenched between the faces by the learned potential PET-MAD, with every mass set to 25 u, under restraints that keep the channel whole, its back bonds free of anions, the anions apart and the film unpolarised. Then r²SCAN relaxed it for up to about eight steps at one k-point, with the channel's inner planes held, and lined up the two sides by the potentials at their atoms. The insulator's edges are medians over 6 cells of the glass alone, which PET-MAD quenched and r²SCAN relaxed. They are from PBE0 with 1/ε∞ of exact exchange, in one snapshot of PET-MAD's zero-point and 300 K vibrations. The channel's edges are HSE06's at r²SCAN's lattice, with the valence edge raised as spin–orbit coupling raises r²SCAN's. The code is our DFT code, but for the channel's lattice and spin–orbit shift and the glass's ε∞, which are VASP's.", "check_against_measurements": {"summary": "This method failed its check, against internal photoemission from one group on 12 channels and photoemission from seven groups on silicon. Between channels, a change in the insulator's conduction edge over the channel's valence edge was 0.68 eV off (root mean square), where 0.5 was allowed and predicting no change gives 0.70. A change of insulator was 0.69 eV off for electrons, against 0.64, and 0.87 for holes, against 0.92. Without silica, both were about twice as far off as predicting no change. Against internal photoemission, the conduction edges of insulators other than silica lay 0.5 eV too low on silicon, on average, and 0.5 eV too high on germanium. Barriers for holes were 0.7 eV too high on average, and Al₂O₃'s and HfO₂'s on silicon 0.9 to 2.3 eV too high. Nine of the alloy channels weren't compared, SiGe among them. The channel's gap, which the barrier for electrons subtracts, is unchecked, as are the density, the permittivity and the bonds.", "properties": {}}, "caveats": ["The potential feels no long-range field, and it sets where the ions near the interface end up, and so the interface's dipole. Melting eight pairs again in r²SCAN moved their mean barriers by up to 0.7 eV, and the standard errors leave that out.", "A stack has a gap if r²SCAN gives it over 0.3 eV at its one k-point. The others are averaged in, and the mean is unsound if they are the majority.", "By our own rule, a cell is partly crystallised if its cations' strongest Bragg peak is over half a perfect crystal's. Glassy ones have 0.15 to 0.4 of it, and some lie between.", "The hybrid's gaps of these glasses can miss those of real films by about 2 eV either way. Silica's is 9.9 eV against a measured 8.9 (Afanas'ev and Stesmans, 2000)."], "this_stack": {"electron_barrier_ev": null, "hole_barrier_ev": null, "r2scan_gap_at_one_k_point_ev": 0.133}, "mean_of_all_stacks": {"electron_barrier_ev": null, "hole_barrier_ev": null, "percent_with_a_gap": 40.0}, "partly_crystallised": false, "strongest_bragg_peak_of_the_cations": 0.365, "mean_atom_of_the_channel_faces": {"bonds_to_insulator_anions": 1.812, "bonds_to_insulator_cations": 0.0, "bonds_along_the_face": 0.0, "share_with_under_four_bonds": 0.188}, "largest_force_left_ev_angstrom": 0.377, "quench_ps": 13.8, "structure_from_learned_potential": {"lattice_angstrom": [[11.106, 0.0, 0.0], [0.0, 11.106, 0.0], [0.0, 0.0, 34.121]], "sites_fractional": [["Si", 0.9796, 0.9699, 0.4144], ["Ge", 0.2771, 0.2673, 0.4065], ["Si", 0.0165, 0.5088, 0.4052], ["Ge", 0.2232, 0.7392, 0.4075], ["Si", 0.5296, 0.0033, 0.404], ["Ge", 0.7381, 0.2439, 0.4079], ["Si", 0.4886, 0.4744, 0.408], ["Ge", 0.7614, 0.7635, 0.4204], ["Si", 0.1235, 0.3699, 0.3657], ["Ge", 0.3809, 0.1147, 0.3667], ["Si", 0.1071, 0.8731, 0.3664], ["Ge", 0.382, 0.6261, 0.3692], ["Si", 0.6217, 0.3708, 0.3647], ["Ge", 0.8806, 0.1197, 0.369], ["Si", 0.6377, 0.8626, 0.3668], ["Ge", 0.8702, 0.6299, 0.3705], ["Si", 0.0013, 0.245, 0.3263], ["Ge", 0.2418, 0.9965, 0.3271], ["Si", 0.9965, 0.7441, 0.3257], ["Ge", 0.25, 0.5023, 0.3268], ["Si", 0.4997, 0.2456, 0.3253], ["Ge", 0.7496, 0.0001, 0.3262], ["Si", 0.5042, 0.749, 0.3267], ["Ge", 0.7481, 0.5024, 0.327], ["Si", 0.1223, 0.125, 0.2848], ["Ge", 0.3778, 0.375, 0.2848], ["Si", 0.1223, 0.625, 0.2848], ["Ge", 0.3778, 0.875, 0.2848], ["Si", 0.6223, 0.125, 0.2848], ["Ge", 0.8778, 0.375, 0.2848], ["Si", 0.6223, 0.625, 0.2848], ["Ge", 0.8778, 0.875, 0.2848], ["Si", 0.0027, 0.0, 0.2441], ["Ge", 0.2472, 0.25, 0.2441], ["Si", 0.0027, 0.5, 0.2441], ["Ge", 0.2472, 0.75, 0.2441], ["Si", 0.5027, 0.0, 0.2441], ["Ge", 0.7472, 0.25, 0.2441], ["Si", 0.5027, 0.5, 0.2441], ["Ge", 0.7472, 0.75, 0.2441], ["Si", 0.1223, 0.375, 0.2034], ["Ge", 0.3778, 0.125, 0.2034], ["Si", 0.1223, 0.875, 0.2034], ["Ge", 0.3778, 0.625, 0.2034], ["Si", 0.6223, 0.375, 0.2034], ["Ge", 0.8778, 0.125, 0.2034], ["Si", 0.6223, 0.875, 0.2034], ["Ge", 0.8778, 0.625, 0.2034], ["Si", 0.0027, 0.25, 0.1627], ["Ge", 0.2472, 0.0, 0.1627], ["Si", 0.0027, 0.75, 0.1627], ["Ge", 0.2472, 0.5, 0.1627], ["Si", 0.5027, 0.25, 0.1627], ["Ge", 0.7472, 0.0, 0.1627], ["Si", 0.5027, 0.75, 0.1627], ["Ge", 0.7472, 0.5, 0.1627], ["Si", 0.1223, 0.125, 0.1221], ["Ge", 0.3778, 0.375, 0.1221], ["Si", 0.1223, 0.625, 0.1221], ["Ge", 0.3778, 0.875, 0.1221], ["Si", 0.6223, 0.125, 0.1221], ["Ge", 0.8778, 0.375, 0.1221], ["Si", 0.6223, 0.625, 0.1221], ["Ge", 0.8778, 0.875, 0.1221], ["Si", 0.0044, 0.0045, 0.0802], ["Ge", 0.2485, 0.2521, 0.0788], ["Si", 0.0026, 0.5057, 0.0795], ["Ge", 0.2493, 0.7449, 0.0797], ["Si", 0.5003, 0.0055, 0.0811], ["Ge", 0.7505, 0.2492, 0.08], ["Si", 0.5064, 0.4965, 0.0781], ["Ge", 0.7419, 0.7524, 0.0818], ["Si", 0.1307, 0.3888, 0.038], ["Ge", 0.3954, 0.1391, 0.0363], ["Si", 0.1184, 0.8729, 0.04], ["Ge", 0.3886, 0.629, 0.0364], ["Si", 0.6261, 0.3636, 0.035], ["Ge", 0.8913, 0.1394, 0.038], ["Si", 0.6194, 0.8799, 0.042], ["Ge", 0.8777, 0.6427, 0.0395], ["Si", 0.9923, 0.2903, 0.9937], ["Ge", 0.2704, 0.9814, 0.0042], ["Si", 0.9612, 0.7995, 0.9963], ["Ge", 0.231, 0.5379, 0.9938], ["Si", 0.5642, 0.2144, 0.9833], ["Ge", 0.7557, 0.0035, 0.005], ["Si", 0.4903, 0.7848, 0.9947], ["Ge", 0.7679, 0.4925, 0.9996], ["La", 0.674, 0.0903, 0.4861], ["N", 0.4377, 0.3759, 0.7415], ["O", 0.6802, 0.2807, 0.8419], ["O", 0.1878, 0.6378, 0.8028], ["La", 0.774, 0.7322, 0.6707], ["O", 0.7551, 0.2421, 0.6161], ["O", 0.0251, 0.164, 0.6191], ["O", 0.0331, 0.3973, 0.7934], ["O", 0.8309, 0.9517, 0.682], ["O", 0.5275, 0.0819, 0.8634], ["La", 0.2195, 0.8021, 0.9336], ["La", 0.6693, 0.9878, 0.732], ["N", 0.0595, 0.7417, 0.534], ["N", 0.8245, 0.3141, 0.7288], ["La", 0.9944, 0.0555, 0.9304], ["N", 0.698, 0.9027, 0.8868], ["La", 0.3373, 0.1188, 0.7481], ["N", 0.3846, 0.3766, 0.4234], ["La", 0.1959, 0.1718, 0.5747], ["N", 0.3797, 0.8825, 0.9788], ["O", 0.4824, 0.9444, 0.445], ["O", 0.084, 0.2821, 0.5297], ["O", 0.2733, 0.0031, 0.616], ["La", 0.0251, 0.5241, 0.9335], ["O", 0.1202, 0.6085, 0.4184], ["La", 0.5037, 0.5109, 0.9526], ["O", 0.3567, 0.3185, 0.5684], ["O", 0.0568, 0.4996, 0.6216], ["O", 0.8067, 0.0773, 0.7816], ["O", 0.2401, 0.2161, 0.4565], ["La", 0.4442, 0.5334, 0.571], ["O", 0.0795, 0.8958, 0.8894], ["La", 0.731, 0.4779, 0.8615], ["O", 0.5949, 0.0135, 0.6106], ["La", 0.7631, 0.0789, 0.8505], ["La", 0.9382, 0.6534, 0.5841], ["O", 0.6231, 0.1138, 0.4165], ["O", 0.0936, 0.8036, 0.7114], ["N", 0.5183, 0.435, 0.7277], ["La", 0.8933, 0.5088, 0.7465], ["N", 0.8736, 0.8792, 0.4359], ["N", 0.6571, 0.0966, 0.9719], ["N", 0.2495, 0.7782, 0.4584], ["La", 0.7671, 0.7473, 0.9284], ["O", 0.4433, 0.7005, 0.8027], ["O", 0.0905, 0.88, 0.7985], ["La", 0.5113, 0.8855, 0.8354], ["O", 0.7199, 0.5067, 0.793], ["O", 0.1879, 0.0225, 0.9581], ["N", 0.5391, 0.1415, 0.732], ["La", 0.4611, 0.2761, 0.8718], ["O", 0.7561, 0.9428, 0.5282], ["La", 0.9773, 0.2013, 0.7676], ["O", 0.8983, 0.4038, 0.9843], ["O", 0.5255, 0.4952, 0.8828], ["La", 0.4581, 0.6062, 0.6737], ["O", 0.263, 0.1947, 0.8873], ["La", 0.543, 0.2259, 0.5778], ["La", 0.265, 0.7945, 0.7597], ["La", 0.9018, 0.316, 0.5626], ["O", 0.7257, 0.5265, 0.9493], ["O", 0.4083, 0.8503, 0.5273], ["O", 0.1624, 0.6374, 0.8904], ["O", 0.2945, 0.6223, 0.7178], ["La", 0.6839, 0.3653, 0.6688], ["La", 0.6074, 0.8456, 0.561], ["La", 0.2214, 0.4675, 0.7659], ["O", 0.9801, 0.4506, 0.4474], ["O", 0.5879, 0.6573, 0.5304], ["N", 0.8235, 0.5175, 0.6705], ["N", 0.8629, 0.9043, 0.9756], ["La", 0.143, 0.6434, 0.6673], ["O", 0.18, 0.1815, 0.8017], ["La", 0.4505, 0.7197, 0.4753], ["La", 0.4417, 0.9185, 0.6528], ["La", 0.2343, 0.8309, 0.5714], ["O", 0.8429, 0.2023, 0.5095], ["O", 0.3444, 0.853, 0.8796], ["N", 0.5603, 0.7388, 0.953], ["La", 0.12, 0.3074, 0.8536], ["O", 0.3497, 0.9667, 0.7937], ["La", 0.8049, 0.0289, 0.6203], ["O", 0.3053, 0.9624, 0.7032], ["La", 0.2043, 0.0083, 0.8451], ["O", 0.5497, 0.5289, 0.448], ["La", 0.616, 0.6741, 0.7639], ["N", 0.4991, 0.1513, 0.516], ["O", 0.7788, 0.8078, 0.6054], ["O", 0.8297, 0.72, 0.7399], ["La", 0.9878, 0.3572, 0.6623], ["N", 0.5763, 0.7746, 0.6962], ["La", 0.6541, 0.2885, 0.7712], ["O", 0.0045, 0.7265, 0.9562], ["O", 0.6459, 0.8652, 0.7853], ["La", 0.014, 0.2383, 0.4674], ["La", 0.9639, 0.9115, 0.5037], ["O", 0.1648, 0.0034, 0.5332], ["O", 0.5295, 0.4529, 0.6299], ["La", 0.2822, 0.9979, 0.4759], ["La", 0.95, 0.8923, 0.7493], ["O", 0.0609, 0.0814, 0.7217], ["La", 0.0327, 0.7203, 0.8474], ["N", 0.3795, 0.7225, 0.6219], ["N", 0.4905, 0.2692, 0.9437], ["N", 0.8743, 0.5062, 0.5404], ["La", 0.5346, 0.9741, 0.9268], ["N", 0.2857, 0.4647, 0.9462], ["O", 0.3297, 0.5556, 0.5116], ["N", 0.06, 0.03, 0.4518], ["O", 0.5788, 0.3999, 0.5352], ["N", 0.0472, 0.2589, 0.9483], ["La", 0.1178, 0.9798, 0.6649], ["La", 0.7134, 0.5184, 0.4987], ["La", 0.2656, 0.2525, 0.9583], ["O", 0.3012, 0.4097, 0.8332], ["O", 0.0832, 0.4662, 0.7104], ["O", 0.9711, 0.1388, 0.8644], ["La", 0.4005, 0.3339, 0.4943], ["La", 0.1304, 0.5992, 0.4917], ["O", 0.0831, 0.7968, 0.6252], ["La", 0.3456, 0.5986, 0.8558], ["N", 0.8981, 0.591, 0.8818]]}, "structure_after_r2scan": {"lattice_angstrom": [[11.106, 0.0, 0.0], [0.0, 11.106, 0.0], [0.0, 0.0, 34.121]], "sites_fractional": [["Si", 0.9802, 0.9776, 0.4164], ["Ge", 0.2853, 0.2734, 0.4084], ["Si", 0.0154, 0.515, 0.406], ["Ge", 0.2226, 0.7427, 0.4075], ["Si", 0.5331, 0.0071, 0.4055], ["Ge", 0.7365, 0.2487, 0.4106], ["Si", 0.4909, 0.4795, 0.4087], ["Ge", 0.7628, 0.7716, 0.4239], ["Si", 0.1241, 0.371, 0.3673], ["Ge", 0.3831, 0.1176, 0.3674], ["Si", 0.1066, 0.8779, 0.3667], ["Ge", 0.3823, 0.6292, 0.3686], ["Si", 0.6225, 0.3723, 0.3649], ["Ge", 0.8787, 0.1246, 0.3694], ["Si", 0.6387, 0.8662, 0.3672], ["Ge", 0.8677, 0.6342, 0.3706], ["Si", 0.0026, 0.2466, 0.3269], ["Ge", 0.2435, 0.9984, 0.3273], ["Si", 0.9969, 0.7456, 0.3265], ["Ge", 0.2498, 0.5022, 0.3275], ["Si", 0.501, 0.2478, 0.3257], ["Ge", 0.7508, 0.001, 0.3268], ["Si", 0.5063, 0.752, 0.3268], ["Ge", 0.7487, 0.5031, 0.327], ["Si", 0.1223, 0.125, 0.2848], ["Ge", 0.3778, 0.375, 0.2848], ["Si", 0.1223, 0.625, 0.2848], ["Ge", 0.3778, 0.875, 0.2848], ["Si", 0.6223, 0.125, 0.2848], ["Ge", 0.8778, 0.375, 0.2848], ["Si", 0.6223, 0.625, 0.2848], ["Ge", 0.8778, 0.875, 0.2848], ["Si", 0.0027, 0.0, 0.2441], ["Ge", 0.2472, 0.25, 0.2441], ["Si", 0.0027, 0.5, 0.2441], ["Ge", 0.2472, 0.75, 0.2441], ["Si", 0.5027, 0.0, 0.2441], ["Ge", 0.7472, 0.25, 0.2441], ["Si", 0.5027, 0.5, 0.2441], ["Ge", 0.7472, 0.75, 0.2441], ["Si", 0.1223, 0.375, 0.2034], ["Ge", 0.3778, 0.125, 0.2034], ["Si", 0.1223, 0.875, 0.2034], ["Ge", 0.3778, 0.625, 0.2034], ["Si", 0.6223, 0.375, 0.2034], ["Ge", 0.8778, 0.125, 0.2034], ["Si", 0.6223, 0.875, 0.2034], ["Ge", 0.8778, 0.625, 0.2034], ["Si", 0.0027, 0.25, 0.1627], ["Ge", 0.2472, 0.0, 0.1627], ["Si", 0.0027, 0.75, 0.1627], ["Ge", 0.2472, 0.5, 0.1627], ["Si", 0.5027, 0.25, 0.1627], ["Ge", 0.7472, 0.0, 0.1627], ["Si", 0.5027, 0.75, 0.1627], ["Ge", 0.7472, 0.5, 0.1627], ["Si", 0.1223, 0.125, 0.1221], ["Ge", 0.3778, 0.375, 0.1221], ["Si", 0.1223, 0.625, 0.1221], ["Ge", 0.3778, 0.875, 0.1221], ["Si", 0.6223, 0.125, 0.1221], ["Ge", 0.8778, 0.375, 0.1221], ["Si", 0.6223, 0.625, 0.1221], ["Ge", 0.8778, 0.875, 0.1221], ["Si", 0.0042, 0.0035, 0.0816], ["Ge", 0.2484, 0.2511, 0.0792], ["Si", 0.0035, 0.5034, 0.0801], ["Ge", 0.2486, 0.7441, 0.08], ["Si", 0.4983, 0.004, 0.0814], ["Ge", 0.749, 0.2499, 0.0812], ["Si", 0.5023, 0.4984, 0.0788], ["Ge", 0.7398, 0.7526, 0.0826], ["Si", 0.1295, 0.384, 0.038], ["Ge", 0.3896, 0.1341, 0.0362], ["Si", 0.1155, 0.8703, 0.0414], ["Ge", 0.3824, 0.6258, 0.0359], ["Si", 0.6183, 0.3616, 0.0376], ["Ge", 0.8889, 0.1361, 0.0404], ["Si", 0.6113, 0.8734, 0.0421], ["Ge", 0.8757, 0.6391, 0.0417], ["Si", 0.9851, 0.2841, 0.9959], ["Ge", 0.2629, 0.9767, 0.0038], ["Si", 0.9564, 0.7952, 0.9997], ["Ge", 0.224, 0.5336, 0.9924], ["Si", 0.5525, 0.2122, 0.9869], ["Ge", 0.75, 0.0014, 0.0095], ["Si", 0.4812, 0.7801, 0.9934], ["Ge", 0.7629, 0.4885, 0.0045], ["La", 0.6937, 0.1076, 0.4896], ["N", 0.4539, 0.4392, 0.7413], ["O", 0.6603, 0.2732, 0.8382], ["O", 0.165, 0.6262, 0.8009], ["La", 0.7548, 0.7503, 0.6722], ["O", 0.779, 0.2627, 0.6195], ["O", 0.0178, 0.1263, 0.6208], ["O", 0.9982, 0.3915, 0.7999], ["O", 0.8282, 0.9548, 0.6828], ["O", 0.519, 0.0735, 0.8671], ["La", 0.2037, 0.7994, 0.9332], ["La", 0.6422, 0.9967, 0.7339], ["N", 0.0576, 0.7611, 0.5342], ["N", 0.8106, 0.3239, 0.7261], ["La", 0.9653, 0.0475, 0.9304], ["N", 0.7242, 0.927, 0.8967], ["La", 0.2954, 0.1128, 0.7462], ["N", 0.3883, 0.3843, 0.4266], ["La", 0.1967, 0.1748, 0.5788], ["N", 0.3704, 0.8776, 0.9782], ["O", 0.4794, 0.9424, 0.4445], ["O", 0.1061, 0.2984, 0.5311], ["O", 0.2642, 0.9994, 0.6185], ["La", 0.0055, 0.5192, 0.9358], ["O", 0.1193, 0.6145, 0.418], ["La", 0.4993, 0.5018, 0.953], ["O", 0.3656, 0.31, 0.573], ["O", 0.045, 0.4371, 0.6242], ["O", 0.8026, 0.0738, 0.7765], ["O", 0.2494, 0.2181, 0.4581], ["La", 0.4662, 0.556, 0.5699], ["O", 0.0555, 0.8886, 0.8914], ["La", 0.7191, 0.467, 0.8594], ["O", 0.5878, 0.0344, 0.6133], ["La", 0.7442, 0.0674, 0.8458], ["La", 0.9273, 0.6818, 0.5821], ["O", 0.6273, 0.1136, 0.4197], ["O", 0.0566, 0.7979, 0.7129], ["N", 0.5419, 0.4678, 0.7216], ["La", 0.8847, 0.5115, 0.7492], ["N", 0.8737, 0.8892, 0.4382], ["N", 0.6545, 0.1009, 0.9775], ["N", 0.2484, 0.7817, 0.4582], ["La", 0.7642, 0.745, 0.9312], ["O", 0.4227, 0.701, 0.8035], ["O", 0.0588, 0.8754, 0.7995], ["La", 0.4625, 0.8976, 0.8325], ["O", 0.7045, 0.5087, 0.7933], ["O", 0.1728, 0.0157, 0.9594], ["N", 0.507, 0.1402, 0.7382], ["La", 0.448, 0.2708, 0.8724], ["O", 0.7706, 0.9806, 0.5416], ["La", 0.9662, 0.2089, 0.7664], ["O", 0.8899, 0.3965, 0.9894], ["O", 0.5166, 0.4878, 0.8834], ["La", 0.4329, 0.6261, 0.6729], ["O", 0.2496, 0.192, 0.8868], ["La", 0.5543, 0.2368, 0.5793], ["La", 0.2299, 0.7883, 0.7575], ["La", 0.9247, 0.3451, 0.5666], ["O", 0.7224, 0.5271, 0.9552], ["O", 0.4045, 0.8647, 0.5249], ["O", 0.1442, 0.6223, 0.8916], ["O", 0.2541, 0.6185, 0.7142], ["La", 0.7034, 0.4077, 0.6663], ["La", 0.5897, 0.8641, 0.5627], ["La", 0.2221, 0.4627, 0.765], ["O", 0.9767, 0.4627, 0.4489], ["O", 0.5963, 0.6764, 0.5283], ["N", 0.8495, 0.5578, 0.6755], ["N", 0.857, 0.8992, 0.9808], ["La", 0.0789, 0.6063, 0.6711], ["O", 0.1583, 0.1844, 0.7994], ["La", 0.4532, 0.7252, 0.4742], ["La", 0.4382, 0.9348, 0.6541], ["La", 0.2418, 0.8356, 0.572], ["O", 0.8604, 0.2213, 0.5114], ["O", 0.3124, 0.8292, 0.8756], ["N", 0.5541, 0.7356, 0.9521], ["La", 0.1053, 0.313, 0.8541], ["O", 0.3081, 0.9651, 0.7935], ["La", 0.8047, 0.0373, 0.6162], ["O", 0.2799, 0.9452, 0.7047], ["La", 0.1583, 0.0095, 0.8447], ["O", 0.5561, 0.5413, 0.4467], ["La", 0.6018, 0.6848, 0.7671], ["N", 0.5176, 0.1667, 0.5175], ["O", 0.7704, 0.8156, 0.6067], ["O", 0.8054, 0.7211, 0.7466], ["La", 0.9878, 0.2942, 0.6691], ["N", 0.5547, 0.7793, 0.7019], ["La", 0.6292, 0.3026, 0.7668], ["O", 0.9963, 0.7234, 0.9593], ["O", 0.6302, 0.8835, 0.7921], ["La", 0.0267, 0.2535, 0.4701], ["La", 0.9685, 0.9358, 0.5083], ["O", 0.1689, 0.0145, 0.5353], ["O", 0.5379, 0.4919, 0.6319], ["La", 0.2834, 0.9997, 0.4759], ["La", 0.9142, 0.8889, 0.7519], ["O", 0.0801, 0.135, 0.7114], ["La", 0.0164, 0.7078, 0.8482], ["N", 0.4288, 0.7621, 0.6129], ["N", 0.4839, 0.2604, 0.9452], ["N", 0.8795, 0.5262, 0.5408], ["La", 0.5463, 0.9806, 0.93], ["N", 0.2847, 0.456, 0.9465], ["O", 0.3278, 0.5699, 0.515], ["N", 0.0607, 0.0414, 0.453], ["O", 0.5839, 0.4171, 0.5353], ["N", 0.0304, 0.2504, 0.9498], ["La", 0.1022, 0.9596, 0.6652], ["La", 0.7225, 0.5235, 0.497], ["La", 0.2522, 0.2442, 0.9568], ["O", 0.2919, 0.405, 0.8328], ["O", 0.0738, 0.4257, 0.7174], ["O", 0.9648, 0.1309, 0.8618], ["La", 0.3959, 0.3365, 0.499], ["La", 0.1287, 0.6129, 0.4929], ["O", 0.0898, 0.7676, 0.6254], ["La", 0.332, 0.5967, 0.8569], ["N", 0.8804, 0.5867, 0.8843]]}, "definitions": "The barrier for holes is the channel's valence edge less the insulator's, and that for electrons is the insulator's conduction edge less the channel's. By our own rule, the glass's valence edge passes over one filled level for every 20 anions, which in oxides usually puts it 0.2 to 0.7 eV under the highest, and with nitrogen can put it further. Its conduction edge passes over up to as many empty levels that are spread over fewer than ten atoms.", "notes_on_the_results": {"why_null": "Most of this design's stacks have no gap, so charge can cross their interfaces and pin the line-up. The mean barriers are left null, as are those of each stack with no gap."}, "run_times": ["r²SCAN and HSE06 on the channel's crystal in our DFT code (8 atoms): 40 s on 16 vCPUs (AMD EPYC).", "melt, quench and vibrations of the glass with PET-MAD, 6 runs (92 atoms): 809 to 1,671 s each on 4 vCPUs (AMD EPYC, Intel Xeon).", "r²SCAN relaxation of the glass in our DFT code, 6 runs (92 atoms): 412 to 1,314 s each on 16 vCPUs (AMD EPYC).", "levels of the glass in our DFT code, once with HSE06 and twice with dielectric-dependent PBE0, 6 runs (92 atoms): 327 to 481 s each on 16 vCPUs (AMD EPYC).", "melt and quench of the insulator on the channel with PET-MAD, 10 runs (210 atoms): 487 to 1,163 s each on 16 vCPUs (AMD EPYC, Intel Xeon).", "r²SCAN relaxation of the stack in our DFT code, 10 runs (210 atoms): 398 to 913 s each on 16 vCPUs (AMD EPYC, Intel Xeon)."]}